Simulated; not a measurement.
{"formula": "PtSe2", "space_group": "P-3m1", "property": "relaxed structure and ground state", "method": {"name": "LAK", "program": "VASP 6.6.1", "in_general": "The crystal is relaxed with density functional theory in VASP, a plane-wave PAW code, using LAK, a meta-GGA functional, with spin. DFT starts from a learned potential's guess (PET-MAD or PET-OMat) where that lies near the starting structure, and from the starting structure too where the guess goes far. A few collinear magnetic orders are tried wherever a moment survives, and the relaxation keeps the starting symmetry unless such an order lowers it. All this is at 0 K, for perfectly ordered crystals, without zero-point energy, spin–orbit coupling, a Hubbard U or long-range dispersion forces. VASP gives the energies, forces and stresses, and our own optimiser moves the atoms and the cell, with the stress corrected for the finite cutoff."}, "structure": {"cell": {"a": 3.764, "c": 5.893}, "sites": [["Pt", "1a", 0, 0, 0], ["Se", "2d", "1/3", "2/3", 0.2232]], "relaxed_in": "LAK", "starting_structure": "a measured one from the Crystallography Open Database", "before_relaxation": {"space_group": "P-3m1", "cell": {"a": 3.731, "c": 5.072}, "sites": [["Pt", "1a", 0, 0, 0], ["Se", "2d", "1/3", "2/3", 0.25]]}}, "values": {"volume_Å3_per_atom": 24.1, "density_g_per_cm3": 8.11, "formation_energy_eV_per_atom": -0.428, "band_gap_eV": 0.65, "least_direct_gap_eV": 0.98, "magnetic_order": "none"}, "measured": ["Measured at an unlisted temperature: a = 3.731 Å and c = 5.072 Å (Zeitschrift für Physikalische Chemie, Abteilung B: Chemie der Elementarprozesse, Aufbau der Materie 2, 349, 1929; COD 1539198). Cells that old were often given in kX units, and so may be 0.2% too short. The relaxed volume is 18.2% larger. In the measured cell, the relaxed fractional coordinates put every atom within 0.14 Å of its measured place."], "notes_on_the_results": {"notes": ["Relaxed PtSe₂: space group P-3m1, 3 atoms in the primitive cell, 24.10 Å³ per atom, 8.11 g/cm³", "Neighbours: Pt has 6 Se at 2.54 Å [PtSe₆ octahedron, angles 84 to 96°]. Se has 3 Pt at 2.54 Å. The shortest Pt–Pt distance is 3.76 Å.", "The strongest bonds, judged by their lengths, form layers, and the shortest contact between those is Se–Se at 3.92 Å.", "Formation energy: −0.428 eV per atom, from fcc Pt (space group Fm-3m, ferromagnetic in LAK, unlike the real metal) and trigonal Se (space group P3_121).", "Magnetism: no moments survive from a start with parallel spins.", "Band gap (LAK): 0.65 eV, indirect, from a point near k = (0.02, 0.1, 0.04) to a point near k = (0, 0.27, 0.32). The least direct gap is 0.98 eV, at a point near k = (0, 0.25, 0.26). Here k is in the reciprocal axes of the conventional cell."]}, "run_times": {"this_calculation": ["VASP, LAK single point, 2 runs (3 atoms): 29 s (384 k-points) and 35 s (100 k-points, spin-polarised, light settings) on 4 vCPUs.", "The learned potential PET-OMat, finite-difference Hessian to precondition DFT's relaxation, 3 runs (3 atoms): 9 to 11 s each on 4 vCPUs (AMD EPYC), summing to 29 s.", "VASP, LAK relaxation, 3 runs (3 atoms): from 73 s (320 k-points, 3 steps) to 2.3 min (144 k-points, 5 steps) on 4 vCPUs, summing to 4.9 min.", "VASP, LAK single point with band energies (3 atoms, 320 k-points, bands at 248 k-points): 2.9 min on 4 vCPUs (AMD EPYC).", "Together these used 38 vCPU-minutes."]}}